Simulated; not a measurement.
{"formula": "Ca2YWO6", "space_group": "C2/m", "property": "orbital make-up of the electronic states", "method": {"name": "r²SCAN+U (U = 3 eV on W), with Löwdin's projections of the states", "program": "our DFT code", "known_error": "In our tests on eleven compounds of Cr to Ni, VASP's U, which acts on other orbitals than our DFT code's, gave the d states 1 to 9 points more of the valence edge, in one made the lowest empty state another band's, and moved the d states' centre up by up to 0.4 eV and the anion's p down by up to 0.6 in the five where those were compared, while another choice of orbitals often changes a share by 10 to 60% of itself."}, "notes": ["Our DFT code projects the states on free atoms' orbitals, made orthogonal by Löwdin's method, and our own script averages over energy, so counts and shares are approximate.", "A shell's centre is the mean energy of the middle 80% of its filled states, over all its element's atoms, and its marks are the means around their 10% and 90% points. Its count includes its share of the bonds, so a formally empty shell has one too.", "What a shell has below the lowest energy that is counted, as in the 2s bands of N, O and F, is left out, so its count can be short.", "Energies are from the valence-band top, and states are counted down to −12 eV. A shell may have gaps between its marks, so its centre is a mean and needn't be a level. Weight in a distant band can pull a mark far out, and the centre too.", "The U lowers the filled states of the shell that it acts on and raises the empty ones, so these figures depend on its size.", "The shares of the highest filled and the lowest empty state are means over any states that are degenerate with them. Those within 0.3 eV can differ, since a flatter band nearby can outweigh that state.", "The rest of the states lies in shells that aren't named, such as most elements' outer s, or in no orbital, as between the atoms. Most metals' empty p shells aren't projected on, so their neighbours' counts and shares take in part of that weight.", "The empty d shell of Ca is projected on for the shares, and not for the counts.", "The d shells of Ca and Y are wide enough to take in part of the neighbours' states, so their weight in the filled states can be too high.", "These states are calculated without spin–orbit coupling, which would split W 5d.", "The remaining notes are on the crystal's structure and ground state.", "The gap in r²SCAN+U may be too narrow, but a U on Mo or W can also open a gap in a crystal that is really a metal.", "The magnetic orders were compared without spin–orbit coupling, which is strong on W, and can change which is lowest.", "r²SCAN+U can choose the wrong magnetic order, or give one to a crystal that really has none.", "A U can give moments to a compound with one d electron that really has none, as it does the metal SrVO₃, and VO₂, whose ions really pair."], "caution": "The crystal's structure or ground state is in some doubt; see the notes after the results.", "structure": {"cell": {"a": 9.744, "b": 5.799, "c": 5.704, "beta": 124.89}, "sites": [["Ca", "4i", 0.2479, 0, 0.7145], ["Y", "2a", 0, 0, 0], ["W", "2d", 0, 0.5, 0.5], ["O", "4i", 0.2755, 0, 0.1556], ["O", "8j", 0.0689, 0.2596, 0.3327]], "relaxed_in": "r²SCAN+U (U = 3 eV on W)", "starting_structure": "a calculated one from the Alexandria database"}, "values": {"filled_shells": {"Y 4d": {"electrons_per_atom": 1.3, "centre_eV": -4.67, "lower_mark_eV": -6.4, "upper_mark_eV": -2.7}, "W 5d": {"electrons_per_atom": 3.2, "centre_eV": -5.26, "lower_mark_eV": -6.6, "upper_mark_eV": -0.4}, "O 2p": {"electrons_per_atom": 5.1, "centre_eV": -4.09, "lower_mark_eV": -6.1, "upper_mark_eV": -2.7}}, "shares_within_0.3_eV_of_the_valence_band_top_percent": {"W 5d": 53, "O 2p": 36, "Y 4d": 4, "Ca 3d": 3, "the rest": 4}, "shares_within_0.3_eV_of_the_conduction_band_bottom_percent": {"W 5d": 67, "O 2p": 14, "Y 4d": 12, "Ca 3d": 4, "the rest": 3}, "shares_of_the_highest_filled_state_percent": {"W 5d": 52, "O 2p": 39, "Ca 3d": 4, "the rest": 5}, "shares_of_the_lowest_empty_state_percent": {"W 5d": 68, "Y 4d": 15, "O 2p": 11, "Ca 3d": 4, "the rest": 2}}, "ground_state": {"method": "r²SCAN+U", "program": "our DFT code", "energy_above_hull_meV_per_atom": 83, "magnetic_order": "antiferromagnetic"}, "notes_on_the_results": {"notes": ["The remaining notes are on the crystal's structure and ground state.", "The lowest calculated mixture of competing phases rests on the fitted energy of W, with which that metal's compounds are usually off by 0.1 eV for each of its atoms, and seldom by over 0.3. Alloys and other metal-rich compounds of W are left out in r²SCAN+U, and one of them might lower the mixture.", "The electrons with a U may settle in several states, and this is the lowest that a search found in this cell."]}, "run_times": {"this_property": ["Our DFT code, r²SCAN+U single point with density of states, 2 runs (20 atoms, 75 k-points, 700-point k-mesh for the density of states, spin-polarised): 83 s to 4.8 min each on 16 vCPUs.", "Of these, the runs added for the analysis of the shells (methods run: r²SCAN+U) used 77 vCPU-minutes.", "Of these, the runs added for the analysis of the band edges (methods run: r²SCAN+U) used 22 vCPU-minutes.", "A calculation may also rest on runs that weren't added for it."]}}